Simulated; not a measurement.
{"formula": "RbAlCrF6", "space_group": "Imma", "property": "magnetic ground state among collinear orders", "method": {"name": "r²SCAN+U (U = 1 eV on Cr)", "program": "dft", "known_error": "On oxides and halides with a U in our tests, it told rightly whether a magnet has a net moment or is an antiferromagnet in 158 of 184, missed measured ordered moments by 0.3 μB on average, and gave an order to 10 of 11 that really have none. Its competing phases and elements may have used any of our builds. Put on one zero, their energies agreed within 0.13 meV per atom in nine of ten, but about one magnetic run in fifty ended in another state."}, "notes": ["The moments are spins alone, and a site's is that within a sphere whose radius is about 0.4 of its atom's shortest bond.", "In our tests on five chlorides and bromides, the gap in r²SCAN with a U was up to 1.5 eV too narrow. We have tested no fluoride, whose gap may be several eV too narrow."], "caution": "Some of these results are doubtful; see the notes after them.", "structure": {"cell": {"a": 7.098, "b": 7.209, "c": 10.043}, "sites": [["Rb", "4e", 0, 0.25, 0.6488], ["Al", "4a", 0, 0, 0], ["Cr", "4c", 0.25, 0.25, 0.25], ["F", "4e", 0, 0.25, 0.3357], ["F", "4e", 0, 0.25, 0.9869], ["F", "16j", 0.1785, 0.0103, 0.1264]], "relaxed_in": "r²SCAN+U (U = 1 eV on Cr)", "starting_structure": "a calculated one from the Alexandria database"}, "values": {"magnetic_order": "ferromagnetic", "kind_of_order_is_decided_in_this_method": false, "net_moment_μB_per_formula_unit": 4.0, "magnetisation_T": 0.36, "site_moments_μB": {"Cr": 3.14}, "list_of_orders": [{"order": "parallel spins", "energy_meV_per_magnetic_atom": 0}, {"order": "spins opposed in none of the Cr–Cr pairs at 3.55 Å, half at 6.18 Å and all at 7.21 Å", "energy_meV_per_magnetic_atom": 0.1}, {"order": "spins opposed in none of the Cr–Cr pairs at 3.55 Å, all at 6.18 Å and none at 7.21 Å", "energy_meV_per_magnetic_atom": 0.2}, {"order": "spins opposed in half of the Cr–Cr pairs at 3.55 Å, none at 6.18 Å and none at 7.21 Å", "energy_meV_per_magnetic_atom": 2.1}, {"order": "spins opposed in all of the Cr–Cr pairs at 3.55 Å, none at 6.18 Å and none at 7.21 Å", "energy_meV_per_magnetic_atom": 4.2}]}, "ground_state": {"method": "r²SCAN+U", "program": "dft", "energy_above_hull_meV_per_atom": 10}, "notes_on_the_results": {"notes": ["By their coarse meshes of k-points, the list's energies can be several meV off.", "The lowest calculated mixture of competing phases rests on the fitted energy of Cr, with which that metal's compounds are usually off by 0.1 eV for each of its atoms, and seldom by over 0.3. Alloys and other metal-rich compounds of Cr are left out in r²SCAN+U, and one of them might lower the mixture.", "The magnetic order is undecided, since the lowest states are too close to rank with confidence. One of them has opposed spins and no net moment, and the values are for another.", "This is the lowest state found from nine collinear starts. The list's distances and energies, per Cr, are from rougher runs with fewer k-points, on the structure relaxed from parallel spins. With the full k-points, and relaxed only where that promised a gain, the best other state lies 0.1 meV per Cr higher. The gap depends on the order: in r²SCAN+U and on the same k-points, another state, with opposed spins and no net moment, has a gap that is 0.05 eV wider. In the rougher runs, an opposed order at +2.2 meV per Cr has a gap in r²SCAN+U that is 0.15 eV wider than parallel spins'. The list leaves out further states, from +2.2 up.", "The electrons with a U may settle in several states, and this is the lowest that a search found in this cell."]}}